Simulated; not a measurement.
{"formula": "C10H18N4O3", "space_group": "Cmcm", "property": "effective masses", "method": {"name": "r²SCAN+rVV10 without spin–orbit coupling or phonons, as the bare bands' conductivity masses, averaged over each edge's carriers at 300 K", "program": "The DFT code and BoltzTraP2 26.3.1", "known_error": "We have no test on crystals of molecules or on bands as narrow as its electrons', whose masses depend strongly on the functional, and whose real carriers often hop as small polarons."}, "notes": ["A carrier's mass is the harmonic mean over directions.", "The distance to the next band is the least at one k-point, among the states within 0.1 eV of the edge.", "Values are capped at 50 mₑ. A heavier mass is only rough, and the interpolation's noise can make it far too light.", "Coordinates of k are in the reciprocal axes of the conventional cell.", "The remaining notes are on the crystal's structure and ground state.", "In a crystal of molecules, the gap in r²SCAN+rVV10 was typically 35 to 45% narrower than by G₀W₀ in our tests."], "caution": "Some of these results are doubtful; see the notes after them.", "structure": {"cell": {"a": 9.68, "b": 6.409, "c": 18.107}, "sites": [["C", "8f", 0, 0.0213, 0.0383], ["C", "16h", 0.1312, 0.0411, 0.0743], ["C", "16h", 0.1528, 0.0835, 0.1544], ["H", "8f", 0, 0.3875, 0.7055], ["H", "16h", 0.0831, 0.4651, 0.5789], ["H", "16h", 0.1049, 0.2308, 0.1703], ["H", "16h", 0.1085, 0.0404, 0.6883], ["H", "16h", 0.263, 0.0933, 0.1655], ["O", "4c", 0, 0.6984, 0.25], ["O", "8f", 0, 0.4613, 0.6102], ["N", "16h", 0.2465, 0.0202, 0.0363]], "relaxed_in": "r²SCAN+rVV10", "starting_structure": "a measured one from the Crystallography Open Database"}, "values": {"electron_mass_mₑ": 4.8, "electron_masses_by_direction_mₑ": {"along a": 2.1, "along b": 7.4, "along c": "over 50"}, "electron_density_of_states_mass_mₑ": 8.3, "effective_density_of_conduction_states_at_300_K_per_cm3": 6e+20, "conduction_bottom_at": "zone-boundary point k = (1, 0, 0)", "distance_to_the_next_conduction_band_eV": 0.0, "hole_mass_mₑ": 2.3, "hole_masses_by_direction_mₑ": {"along a": 0.79, "along b": 24, "along c": "over 50"}, "hole_density_of_states_mass_mₑ": 9.3, "effective_density_of_valence_states_at_300_K_per_cm3": 7.1e+20, "valence_top_at": "near k = (0, 0.5, 0)", "distance_to_the_next_valence_band_eV": 0.0}, "ground_state": {"method": "r²SCAN+rVV10", "program": "dft", "energy_above_hull_meV_per_atom": 180, "magnetic_order": "none"}, "notes_on_the_results": {"notes": ["Electrons, whose edge lies at the zone-boundary point k = (1, 0, 0): 2.15 mₑ along a, 7.39 along b and over 54 along c, with a harmonic mean of 4.85. Their density-of-states mass, with all bands and valleys, is 8.32 mₑ. Two bands meet at the edge, to within 5 meV.", "Holes, whose edge lies at a point near k = (0, 0.5, 0): 0.79 mₑ along a, 23.5 along b and 1000 along c, with a harmonic mean of 2.28. Their density-of-states mass, with all bands and valleys, is 9.27 mₑ. Two bands meet at the edge, to within 5 meV.", "HSE06 puts the valence top near k = (0, 0.63, 0), so the holes' masses may differ from these.", "The remaining notes are on the crystal's structure and ground state.", "Its volume ends 7% smaller than in the measured structure from which it began. The calculation leaves out thermal and zero-point expansion."]}, "run_times": {"this_property": ["r²SCAN+rVV10 single point with band energies, 6 runs (70 atoms, 16 k-points): from 7 s (bands at 1 k-point) to 43 s (bands at 320 k-points) on 16 vCPUs (AMD EPYC), summing to 2.2 min.", "BoltzTraP2, band interpolation and Boltzmann transport (70 atoms, 8 bands, 268 irreducible k-points): 5 s on 4 vCPUs (Intel Xeon).", "Together these used 36 vCPU-minutes."]}}